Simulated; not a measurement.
{"step": "CHCHCHCHCC* + O* → CCHCHCHCC* + OH*", "face": "Mo(111)", "about": "Part of a network of reactions for the thermal atomic layer deposition of Mo on itself. The slab was cut from the crystal at rev-vdW-DF2's lattice (a = 3.149 Å), and is 9.7 Å thick, with its lowest 50% of atoms held. In rev-vdW-DF2 its surface energy is 8% above that of the lowest face that was tried, (110). In rev-vdW-DF2's tests of this slab with Cl, CO and an adatom, a finer k-mesh than the energies' moved an energy of adsorption by up to 0.03 eV (1.5%), a wider cell (where the site was the same) by 0.010 eV (0.6%), and more held layers by 0.06 eV (3.7%), where the percentages are of those energies' mean size.", "method": "Plane-wave PAW DFT in our DFT code. rev-vdW-DF2 made the structures and vibrations, from starts that learned potentials proposed, and r²SCAN+rVV10, optB88-vdW and RPBE are single points on those structures. optB88-vdW is close kin to rev-vdW-DF2, so their agreement shows little, and RPBE has no dispersion, so it binds large fragments too weakly. A star marks what is adsorbed. Each fragment is alone in its cell on a clean face, where a film that grows is crowded and rough. Energies are electronic, with no zero-point energy unless they say so. The slab is Mo84, with its lowest 42 atoms held, in a cell of 1.20 nm² by 27.5 Å, with a dipole correction. Its k-mesh is 2×2 shifted for structures and 3×3 shifted for energies, which are extrapolated from a Gaussian smearing of 0.2 eV. Each energy had a search for lower electronic states. rev-vdW-DF2's also tested for a magnet, and the other methods have spin only where it found one. Wavenumbers are with the slab held still, so by the reduced mass the stretch of a bond to one of its atoms is too low, by up to about half where that atom is much the lighter. Reactants and products are each at their lowest found, and apart, from runs that aren't among those timed here. Atoms count as bonded within 1.22 times the sum of their covalent radii plus 0.1 Å, and hollows of different stacking aren't told apart.", "search": "The learned potential PET-MAD began 18 scans and 40 guesses with the bonds half made, and refined the lowest, which it also tried at 24 other places. Another learned potential climbed from 32 copies of the lowest tops. DFT tried 2 of the lowest paths, and a lower one may exist. Moves between sites and conformers are taken to be faster than the step. One calculator jumped between all these structures, which is the likely cause of any warning on its trajectory's energy.", "known_errors": ["Against 15 barriers of small molecules on Ru, Rh, Ir and NiAl, derived from measurements (three are those of functionals that match molecular beams, one of them RPBE), the mean absolute error was 0.41 eV (46% of the mean size) in rev-vdW-DF2, 0.50 (55%) in r²SCAN+rVV10, 0.35 (39%) in optB88-vdW and 0.16 (18%) in RPBE. On average rev-vdW-DF2 put the 7 from the gas 0.56 eV (77%) too low, the 5 splittings on the surface 0.29 eV (31%) too low and the 3 recombinations 0.28 eV (22%) too high. In rev-vdW-DF2, 29 differences between them of over 0.2 eV (0.87 on average) were 58% off, and 86% had the right sign. So rev-vdW-DF2 missed our pass mark (0.2 eV and 25%, with differences under 50% off and 85% right in sign). RPBE met it. Trends between faces are barely tested. No measured case had a halogen, a precursor or a large ligand, or was on Mo or a silicide.", "A random 162 steps were searched again on PET-MAD alone, about three times as hard and from another seed. In rev-vdW-DF2 its top was over 0.1 eV lower (about 14% of a typical barrier) in 24, and that much higher in 11. Only 10 of the lower ones were converged saddles that lead to the products, and those were at most 0.5 eV lower.", "As a test of the program alone, VASP made r²SCAN+rVV10 single points on the same structures for 1099 steps of smaller fragments without spin. Its barriers differed from our DFT code's by a mean 0.004 eV (0.6% of their mean size), and by at most 0.03."], "outcome": "The top is a saddle that was converged on DFT's forces, with a negative curvature along its mode. DFT relaxations from its two sides gave the structures before and after it. Those could stop at 0.05 eV/Å, so either may be a shelf and no true minimum.", "top_above_the_reactants_eV": {"rev-vdW-DF2": 0.63, "r²SCAN+rVV10": 0.71, "optB88-vdW": 0.75, "RPBE": 0.64, "range": "0.12 eV, 18% of their mean size (0.12 eV without RPBE)"}, "reaction_energy_eV": {"rev-vdW-DF2": -0.03, "r²SCAN+rVV10": -0.01, "optB88-vdW": 0.04, "RPBE": -0.12, "range": "0.16 eV, of values near zero (0.07 eV without RPBE)", "signs": "differ, but only by RPBE's"}, "rates": {"about": "By transition-state theory, at kT/h over the highest in free energy of the top and the two sides, with no tunnelling, diffusion or count of equivalent paths. Where two fragments meet, a constant is per site, and is to be multiplied by both coverages. The adsorbate's atoms vibrate harmonically on a rigid slab, with imaginary modes and those under 50 cm⁻¹ raised to that, which understates the entropy of what is loosely bound.", "°C": [200, 300, 400], "forward": {"rev-vdW-DF2_zero_point_change_to_the_top_eV": -0.1, "rev-vdW-DF2_prefactor_over_the_top_at_300_°C_per_s": "3.8e+12", "log10_rate_constant_per_s": {"rev-vdW-DF2": [6.9, 7.9, 8.6], "r²SCAN+rVV10": [6.1, 7.2, 8.0], "optB88-vdW": [5.7, 6.9, 7.8], "RPBE": [6.8, 7.8, 8.5], "range": [1.2, 1.0, 0.8], "range_without_RPBE": [1.2, 1.0, 0.8]}}, "backward": {"rev-vdW-DF2_zero_point_change_to_the_top_eV": -0.13, "rev-vdW-DF2_prefactor_over_the_top_at_300_°C_per_s": "3.7e+12", "log10_rate_constant_per_s": {"rev-vdW-DF2": [6.9, 7.9, 8.6], "r²SCAN+rVV10": [6.3, 7.4, 8.2], "optB88-vdW": [6.4, 7.5, 8.3], "RPBE": [5.8, 7.0, 7.9], "range": [1.1, 0.9, 0.7], "range_without_RPBE": [0.6, 0.5, 0.4]}}}, "in_rev-vdW-DF2": {"apart": {"CHCHCHCHCC*": "C to 4 Mo; C to 3 Mo; C to 1 Mo (×2); C to 2 Mo (×2)", "O*": "O to 4 Mo", "CCHCHCHCC*": "C to 4 Mo (×3); C to 1 Mo (×3)", "OH*": "O to 2 Mo"}, "along_the_path": {"before": {"eV_against_the_top_on_the_structures_mesh": -0.46, "parting_C9–H10_Å": 1.14, "forming_H10–O11_Å": 2.09, "bonded": "C to 4 Mo (×2); C to 1 Mo (×3); C to 3 Mo; H to 1 Mo; O to 2 Mo"}, "top": {"eV_against_the_top_on_the_structures_mesh": 0.0, "parting_C9–H10_Å": 1.39, "forming_H10–O11_Å": 1.28, "bonded": "C to 4 Mo (×3); C to 1 Mo (×3); O to 2 Mo"}, "after": {"eV_against_the_top_on_the_structures_mesh": -0.67, "parting_C9–H10_Å": 2.9, "forming_H10–O11_Å": 0.97, "bonded": "C to 4 Mo (×3); C to 1 Mo (×3); O to 2 Mo"}}, "at_the_top": {"bonds_to_the_slab_Å": {"C1–Mo(s)": [2.1, 2.2, 2.21, 2.21], "C2–Mo(s)": [2.29, 2.32, 2.45, 2.53], "C3–Mo(s)": [2.36], "C5–Mo(s)": [2.35], "C7–Mo(s)": [2.33], "C9–Mo(s)": [2.15, 2.23, 2.42, 2.44], "O11–Mo(s)": [2.03, 2.06]}, "own_bonds_Å": {"C1–C2": 1.45, "C2–C3": 1.45, "C3–C5": 1.41, "C5–C7": 1.42, "C7–C9": 1.45, "C9–H10": 1.39}, "bader_charge_e": -3.31, "bader_charges_e": {"C1": -0.94, "C2": -0.49, "C3": -0.14, "C5": -0.12, "C7": -0.14, "C9": -0.88, "O11": -1.08}, "work_function_eV": {"clean": 4.27, "with_it": 4.18}, "d_band_centre_of_the_bonded_atoms_when_clean_eV": -0.17, "largest_move_of_a_slab_atom_Å": 0.16, "wavenumbers_cm-1": "1376i 174 203 229 286 293 297 326 338 393 434 440 497 523 561 601 757 793 815 900 933 955 1006 1120 1187 1222 1297 1337 1397 1447 3017 3020 3066", "structure_Å": "C1 0.00 0.00 0.44; C2 1.09 -0.87 0.82; C3 1.95 -0.42 1.90; H4 1.64 0.50 2.40; C5 3.10 -1.05 2.42; H6 3.58 -0.54 3.26; C7 3.78 -2.16 1.88; H8 4.70 -2.45 2.40; C9 3.37 -2.96 0.75; H10 4.39 -3.89 0.94; O11 5.47 -4.55 1.14; Mo(s) 1.02 -0.11 -1.51; Mo(s) -1.72 0.36 -0.72; Mo(s) -0.72 -2.04 0.05; Mo(s) 0.14 2.17 0.03; Mo(s) 1.74 -2.58 -0.61; Mo(s) 3.52 -0.62 0.15; Mo(s) 4.33 -3.03 -1.49; Mo(s) 2.63 -4.95 0.05; Mo(s) 5.24 -5.55 -0.65; Mo(s) 6.85 -3.53 0.07"}}, "run_times": ["a search for a fragment's poses with the learned potential PET-MAD (94 atoms): 887 s on 16 vCPUs (Intel Xeon).", "a search for a step's saddles with the learned potential PET-MAD (95 atoms): 914 s on 16 vCPUs (Intel Xeon).", "rev-vdW-DF2 search for a saddle and its ends in our DFT code, with the learned potential PET-MAD choosing the steps (95 atoms): 1,359 s on 16 vCPUs (Intel Xeon).", "rev-vdW-DF2 relaxation of a slab in our DFT code (84 atoms): 71 s on 16 vCPUs (Intel Xeon).", "rev-vdW-DF2 single point on a slab in our DFT code, with a search for lower electronic states, 3 runs (84 to 95 atoms): 73 to 595 s each on 16 vCPUs (AMD EPYC, Intel Xeon).", "r²SCAN+rVV10 single point on a slab in our DFT code, with a search for lower electronic states, 2 runs (84 to 95 atoms): 220 to 387 s each on 16 vCPUs (AMD EPYC).", "optB88-vdW single point on a slab in our DFT code, with a search for lower electronic states, 2 runs (84 to 95 atoms): 70 to 131 s each on 16 vCPUs (AMD EPYC, Intel Xeon).", "RPBE single point on a slab in our DFT code, with a search for lower electronic states, 2 runs (84 to 95 atoms): 79 to 80 s each on 16 vCPUs (AMD EPYC).", "searches for saddles and their ends with a learned potential, and not DFT (95 atoms): 25 s on one shared H100.", "rev-vdW-DF2 force constants of an adsorbate by finite differences in our DFT code, 2 runs (95 atoms): 1,354 to 2,298 s each on 16 vCPUs (Intel Xeon)."]}